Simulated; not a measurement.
{"formula": "Al2Se3", "space_group": "Pnma", "property": "electric field gradients and quadrupole couplings", "method": {"name": "r²SCAN", "program": "dft", "known_error": "In our tests on 74 crystals, 83 quadrupole couplings of various elements lay typically 10% from the measured ones, and within 25% four times in five, though small ones can be far off."}, "notes": ["The gradients are for atoms at rest. Vzz is the tensor's principal value of largest size. A coupling is the size of eQVzz/h, for the isotope's tabulated quadrupole moment Q (Stone, IAEA, INDC(NDS)-0833, 2021). A site's number counts its element's sites in the structure's order.", "The remaining notes are on the crystal's structure and ground state.", "The gap in r²SCAN is typically 20 to 30% too narrow, by our tests."], "structure": {"cell": {"a": 10.328, "b": 3.742, "c": 12.543}, "sites": [["Al", "4c", 0.1016, 0.25, 0.1128], ["Al", "4c", 0.2658, 0.25, 0.794], ["Se", "4c", 0.0748, 0.25, 0.9032], ["Se", "4c", 0.0935, 0.25, 0.3204], ["Se", "4c", 0.2336, 0.25, 0.6064]], "relaxed_in": "r²SCAN", "starting_structure": "a guess, made by putting other elements into another crystal's structure, and relaxing or resizing it with learned potentials"}, "values": {"sites": {"Al1": {"Vzz_1e21_V_per_m2": 0.7, "asymmetry": 0.67, "Vzz_axis": "towards a neighbouring Se", "isotope": "27Al", "quadrupole_coupling_size_MHz": 2.47, "highest_NQR_line_MHz": 0.691}, "Al2": {"Vzz_1e21_V_per_m2": -0.41, "asymmetry": 0.47, "Vzz_axis": "along c (towards a neighbouring Se)", "isotope": "27Al", "quadrupole_coupling_size_MHz": 1.46, "highest_NQR_line_MHz": 0.423}, "Se1": {"Vzz_1e21_V_per_m2": 9.52, "asymmetry": 0.02}, "Se2": {"Vzz_1e21_V_per_m2": -6.23, "asymmetry": 0.68}, "Se3": {"Vzz_1e21_V_per_m2": -6.85, "asymmetry": 0.02}}}, "ground_state": {"method": "r²SCAN", "program": "dft", "energy_above_hull_meV_per_atom": 0, "magnetic_order": "none"}, "notes_on_the_results": {"notes": ["By Löwdin's projections, Al1's p orbital along the axis of Vzz holds 0.56 electrons, and the two across it 0.58 each on average; Al2's p orbital along the axis of Vzz holds 0.55 electrons, and the two across it 0.55 each on average. These counts move charge from anions to cations, so they compare only between sites with like neighbours, and to about 0.03 electron. In our tests an imbalance of under 0.2 electron followed the gradient poorly."]}, "run_times": {"this_property": ["r²SCAN single point with electric field gradients (20 atoms, 84 k-points): 41 s on 4 vCPUs (Intel Xeon).", "r²SCAN single point (20 atoms, 84 k-points): 68 s on 4 vCPUs (Intel Xeon).", "Together these used 7.3 vCPU-minutes."]}}